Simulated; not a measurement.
{"series": "Competing phases: rutile TiO₂ with n times 1 Be for Ti and 2 Sb for Ti, in the lowest arrangement found, stress-free", "what_changes": "the share", "about": "These values are gathered from the members' own records, and the series may have further members that aren't given here. A pair of members is compared in the methods that have both. The methods disagree on it if two put it in opposite orders, each by more than any stated margin, and it's otherwise too close to tell if one is within that margin. Signs are counted likewise. A percentage is null where the mean size is within the margin. Agreement between methods doesn't show that they're right.", "quantities": [{"quantity": "the anatase phase's energy over the rutile one's, in meV per formula unit", "methods_and_checks": [{"for": ["n = 0"], "about": "DFT in VASP at 0 K, in small ordered cells, from structures that the learned potential PET-MAD proposed. Each functional has its own relaxations, but for HSE06, which is on the r²SCAN+rVV10 structures. Of the checks against measurements that bear on such cells, r²SCAN+rVV10 passed none and missed 1, as the members' records say. Every method here puts undoped anatase, brookite and α-PbO₂-type TiO₂ below rutile, though all three are measured to lie above it."}, {"for": ["n = 1 in 16 formula units, Ti₁₃BeSb₂O₃₂", "n = 1 in 8 formula units, Ti₅BeSb₂O₁₆"], "about": "DFT in VASP at 0 K, in small ordered cells, from structures that the learned potential PET-MAD proposed. Each functional has its own relaxations, but for HSE06, which is on the r²SCAN+rVV10 structures. Of the checks against measurements that bear on such cells, r²SCAN+rVV10 passed none and missed 1, as the members' records say. A doped cell is one arrangement in one shape of cell, either of which can decide the sign of a change. Every method here puts undoped anatase, brookite and α-PbO₂-type TiO₂ below rutile, though all three are measured to lie above it."}], "members": [{"member": "n = 0", "r²SCAN+rVV10": -4.3, "PBEsol": -62.8, "LDA": -34.6, "HSE06": -91.3}, {"member": "n = 1 in 16 formula units, Ti₁₃BeSb₂O₃₂", "note": "The rutile cell is partly rebuilt, since its framework has 1 bond that the ideal phase lacks. ", "r²SCAN+rVV10": 61.5, "PBEsol": 8.5, "LDA": 36.9, "HSE06": -19.7}, {"member": "n = 1 in 8 formula units, Ti₅BeSb₂O₁₆", "note": "As the cell repeats, its added Be and Sb atoms form an endless network of sites under 4.7 Å apart. The rutile cell is partly rebuilt, since its framework has 1 bond that the ideal phase lacks.", "r²SCAN+rVV10": 122.1, "PBEsol": 73.5, "LDA": 104.8, "HSE06": 48.3}], "agreement": {"margin": 1.5, "all methods": {"on_each_member's_sign": {"agree": 2, "disagree": 1}, "on_each_pair's_order": {"agree": 3, "disagree": 0}}, "PBEsol against r²SCAN+rVV10": {"on_each_member's_sign": {"agree": 3, "disagree": 0}, "on_each_pair's_order": {"agree": 3, "disagree": 0}, "mean_difference": -53.4, "mean_absolute_difference_as_percent_of_the_mean_size": 85.2, "mean_absolute_difference_in_changes_between_members_as_percent_of_their_mean_size": 7.8}, "LDA against r²SCAN+rVV10": {"on_each_member's_sign": {"agree": 3, "disagree": 0}, "on_each_pair's_order": {"agree": 3, "disagree": 0}, "mean_difference": -24.1, "mean_absolute_difference_as_percent_of_the_mean_size": 38.4, "mean_absolute_difference_in_changes_between_members_as_percent_of_their_mean_size": 10.3}, "HSE06 against r²SCAN+rVV10": {"on_each_member's_sign": {"agree": 2, "disagree": 1}, "on_each_pair's_order": {"agree": 3, "disagree": 0}, "mean_difference": -80.7, "mean_absolute_difference_as_percent_of_the_mean_size": 128.8, "mean_absolute_difference_in_changes_between_members_as_percent_of_their_mean_size": 10.4}}}, {"quantity": "the α-PbO₂-type phase's energy over the rutile one's, in meV per formula unit", "methods_and_checks": [{"for": ["n = 0"], "about": "DFT in VASP at 0 K, in small ordered cells, from structures that the learned potential PET-MAD proposed. Each functional has its own relaxations, but for HSE06, which is on the r²SCAN+rVV10 structures. Of the checks against measurements that bear on such cells, r²SCAN+rVV10 passed none and missed 1, as the members' records say. Every method here puts undoped anatase, brookite and α-PbO₂-type TiO₂ below rutile, though all three are measured to lie above it."}, {"for": ["n = 1 in 16 formula units, Ti₁₃BeSb₂O₃₂", "n = 1 in 8 formula units, Ti₅BeSb₂O₁₆"], "about": "DFT in VASP at 0 K, in small ordered cells, from structures that the learned potential PET-MAD proposed. Each functional has its own relaxations, but for HSE06, which is on the r²SCAN+rVV10 structures. Of the checks against measurements that bear on such cells, r²SCAN+rVV10 passed none and missed 1, as the members' records say. A doped cell is one arrangement in one shape of cell, either of which can decide the sign of a change. Every method here puts undoped anatase, brookite and α-PbO₂-type TiO₂ below rutile, though all three are measured to lie above it."}], "members": [{"member": "n = 0", "r²SCAN+rVV10": -26.6, "PBEsol": -22.4, "LDA": -28.5, "HSE06": -6.2}, {"member": "n = 1 in 16 formula units, Ti₁₃BeSb₂O₃₂", "note": "The rutile cell is partly rebuilt, since its framework has 1 bond that the ideal phase lacks. The α-PbO₂-type cell is partly rebuilt, since its framework has 1 bond that the ideal phase lacks.", "r²SCAN+rVV10": -3.6, "PBEsol": 0.6, "LDA": -8.2, "HSE06": 16.7}, {"member": "n = 1 in 8 formula units, Ti₅BeSb₂O₁₆", "note": "As the cell repeats, its added Be and Sb atoms form an endless network of sites under 4.7 Å apart. The rutile cell is partly rebuilt, since its framework has 1 bond that the ideal phase lacks. The α-PbO₂-type cell is partly rebuilt, since its framework has 1 bond that the ideal phase lacks.", "r²SCAN+rVV10": -0.2, "PBEsol": 6.7, "LDA": -5.3, "HSE06": 23.6}], "agreement": {"margin": 1.5, "all methods": {"on_each_member's_sign": {"agree": 1, "disagree": 2}, "on_each_pair's_order": {"agree": 3, "disagree": 0}}, "PBEsol against r²SCAN+rVV10": {"on_each_member's_sign": {"agree": 1, "disagree": 0, "too_close_to_tell": 2}, "on_each_pair's_order": {"agree": 3, "disagree": 0}, "mean_difference": 5.1, "mean_absolute_difference_as_percent_of_the_mean_size": 50.3, "mean_absolute_difference_in_changes_between_members_as_percent_of_their_mean_size": 10.2}, "LDA against r²SCAN+rVV10": {"on_each_member's_sign": {"agree": 2, "disagree": 0, "too_close_to_tell": 1}, "on_each_pair's_order": {"agree": 3, "disagree": 0}, "mean_difference": -3.87, "mean_absolute_difference_as_percent_of_the_mean_size": 38.2, "mean_absolute_difference_in_changes_between_members_as_percent_of_their_mean_size": 12.1}, "HSE06 against r²SCAN+rVV10": {"on_each_member's_sign": {"agree": 1, "disagree": 1, "too_close_to_tell": 1}, "on_each_pair's_order": {"agree": 3, "disagree": 0}, "mean_difference": 21.5, "mean_absolute_difference_as_percent_of_the_mean_size": 212.2, "mean_absolute_difference_in_changes_between_members_as_percent_of_their_mean_size": 13.3}}}]}